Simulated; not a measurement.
{"formula": "Mg2(PO4)Cl", "space_group": "Pna2_1", "property": "Bader charges", "method": {"name": "r²SCAN, with Bader's analysis of the density", "program": "our DFT code", "known_error": "In our tests on over 100 crystals, our DFT code's and VASP's mean charges of an element differed by 0.01 e in the median, and by about 0.3 e at most, in perchlorates, where our DFT code's match a calculation with all the electrons."}, "notes": ["A Bader charge is not an oxidation state: in a salt it's usually smaller, and in an alloy it also counts how the atoms share the space.", "Our own script averages the atoms' charges, and gives any maximum of the density on a bond between two like atoms of a non-metal or metalloid to those atoms.", "The remaining notes are on the crystal's structure and ground state.", "The gap in r²SCAN is typically 20 to 30% too narrow, by our tests."], "structure": {"cell": {"a": 10.961, "b": 7.913, "c": 4.812}, "sites": [["Mg", "4a", 0.1213, 0.0978, 0], ["Mg", "4a", 0.1276, 0.6644, 0.007], ["P", "4a", 0.167, 0.88, 0.4516], ["O", "4a", 0.0425, 0.8781, 0.2945], ["O", "4a", 0.1521, 0.8808, 0.7679], ["O", "4a", 0.2305, 0.0405, 0.3457], ["O", "4a", 0.2335, 0.7215, 0.3465], ["Cl", "4a", 0.0623, 0.3775, 0.2544]], "relaxed_in": "r²SCAN", "starting_structure": "a calculated one from the Materials Project"}, "values": {"mean_charges_e": {"Mg": 1.78, "P": 3.88, "O": -1.64, "Cl": -0.87}, "mean_basin_volumes_Å3": {"Mg": 5.1, "P": 2.7, "O": 15.4, "Cl": 29.8}}, "ground_state": {"method": "r²SCAN", "program": "our DFT code", "energy_above_hull_meV_per_atom": 3, "magnetic_order": "none"}, "run_times": {"this_property": ["Our DFT code, r²SCAN single point with Bader charges (32 atoms, 96 k-points): 28 s on 16 vCPUs (AMD EPYC)."]}}